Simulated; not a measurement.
{"formula": "RuBr2Cl2", "space_group": "Cmmm", "property": "refractive index and optical absorption", "method": {"name": "r²SCAN+rVV10 by independent particles, moved to HSE06's gap, without excitons, local fields, phonons or spin–orbit coupling", "program": "dft", "known_error": "We have no test on magnets, and in our tests on 54 other crystals with direct gaps over 1.2 eV, it missed the refractive index measured below the gap by 3% on average."}, "notes": ["The onsets share the error of HSE06's gap. In our one test on a magnet of a 4d or 5d metal HSE06's gap was about 2 eV wider than the measured one, and in 44 magnetic insulators of 3d metals it missed by 0.7 eV on average.", "The remaining notes are on the crystal's structure and ground state.", "Without a U, the gap in r²SCAN+rVV10 of a compound with moments on an open d shell can be several times too narrow.", "r²SCAN+rVV10 can choose the wrong magnetic order, or give one to a crystal that really has none."], "caution": "Some of these results are doubtful; see the notes after them.", "structure": {"cell": {"a": 7.891, "b": 8.569, "c": 3.702}, "sites": [["Ru", "2a", 0, 0, 0], ["Br", "4j", 0, 0.199, 0.5], ["Cl", "4g", 0.2866, 0, 0]], "relaxed_in": "r²SCAN+rVV10", "starting_structure": "a calculated one, made by putting other elements into a structure from the Materials Project or the Crystallography Open Database and relaxing it with the learned potential PET-OMat"}, "values": {"refractive_index_at_long_wavelengths": 2.54, "electronic_permittivity": 6.46, "refractive_index_at_589_nm": 3.02, "refractive_index_at_589_nm_by_polarisation": {"along a": 3.26, "along b": 2.76, "along c": 3.04}, "birefringence_at_long_wavelengths": 0.281, "birefringence_at_589_nm": 0.504, "abbe_number": null, "onset_of_direct_absorption_at_1_per_μm_eV": 2.02, "onset_above_band_gap_eV": 0.23, "onset_of_direct_absorption_at_10_per_μm_eV": 2.49, "direct_absorption_at_589_nm_per_μm": 2.1, "efficiency_of_an_ideal_solar_cell_0.5_μm_thick_by_direct_absorption_percent": 18.4}, "ground_state": {"method": "r²SCAN+rVV10", "program": "dft", "energy_above_hull_meV_per_atom": 0, "magnetic_order": "antiferromagnetic"}, "notes_on_the_results": {"notes": ["Every transition is moved up by 1.14 eV, which makes the least direct gap 1.90 eV, as in HSE06. The band gap in HSE06 is 1.78 eV, and without phonons nothing is absorbed between the two.", "The transition across r²SCAN+rVV10's least direct gap is forbidden or nearly so: its Kane energy 2|p|²/m is under 0.01 eV. The first transition at that point whose mean Kane energy is 1 eV or more lies 2.48 eV higher.", "Some polarisation reaches 1 per μm at 1.98 eV, and at 2.44 eV all of them do, a spread of 0.46 eV. By axis, it is first reached at 1.98 eV along a, 2.44 eV along b and 2.42 eV along c.", "Up to 9 eV, the mean ε₂, smoothed by 0.1 eV, has peaks of 7.9 at 2.7 eV, 7.9 at 3.1 eV, 6.7 at 4.4 eV and 5.5 at 6.1 eV.", "Light of 589 nm lies above the direct gap, so the index there is the real part of a complex one, which we haven't tested and which can change fast with the wavelength. The mean index rises by 1.1703 from 656 to 486 nm, for an Abbe number of 1.7, which doesn't count, since the crystal absorbs at or near those wavelengths.", "Sunlight (AM1.5G) offers 20.1 mA/cm² above the band gap of 1.78 eV, of which a film 500 nm thick on a mirror, with no reflection at its front, absorbs 13.6 by direct transitions. With only the radiative loss of a perfect absorber with that gap, a film's efficiency would be 18.4%. That is as uncertain as the absorption near the edge.", "The shift exceeds the gap that it corrects, so the strength of the absorption near the edge is uncertain. Where that absorption is strong, the index is uncertain too, even at long wavelengths. In a magnet one shift for all transitions is crude, and those within an ion's own shell, which colour many such crystals, are missing. Local fields would lower the index and the absorption most for light polarised perpendicular to its chains.", "The remaining notes are on the crystal's structure and ground state.", "The ground state leaves out spin–orbit coupling, which is strong on Ru, and can change or remove the moments, and with them the order and any gap."]}, "run_times": {"this_property": ["HSE06 single point with band energies (10 atoms, 32 k-points, bands at 4 k-points, spin-polarised): 38 s on 16 vCPUs (Intel Xeon).", "r²SCAN+rVV10 single point with independent-particle optics (10 atoms, 160 k-points, 80-point k-mesh for the optics, 100 bands, k·p interpolation between the k-points, spin-polarised): 43 s on 16 vCPUs (Intel Xeon).", "r²SCAN+rVV10 single point with independent-particle optics (10 atoms, 160 k-points, 1 k-point for the optics, 26 empty bands, spin-polarised): 15 s on 16 vCPUs (Intel Xeon).", "Together these used 26 vCPU-minutes."]}}